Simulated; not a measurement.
{"formula": "K2TlGdI6", "space_group": "C2", "property": "Bader charges", "method": {"name": "r²SCAN+rVV10, with Bader's analysis of the density", "program": "our DFT code", "known_error": "In our tests on over 100 crystals, our DFT code's and VASP's mean charges of an element differed by 0.01 e in the median, and by about 0.3 e at most, in perchlorates, where our DFT code's match a calculation with all the electrons."}, "notes": ["A Bader charge is not an oxidation state: in a salt it's usually smaller, and in an alloy it also counts how the atoms share the space.", "Our own script averages the atoms' charges, and gives any maximum of the density on a bond between two like atoms of a non-metal or metalloid to those atoms.", "The values leave out spin–orbit coupling.", "The remaining notes are on the crystal's structure and ground state.", "Without spin–orbit coupling, the gap in r²SCAN+rVV10 of a halide of Tl or Pb is typically about 10% too narrow.", "With spin–orbit coupling a gap in r²SCAN+rVV10 is usually too narrow, so it needn't be nearer the real one than the gap without.", "r²SCAN+rVV10 can choose the wrong magnetic order, or give one to a crystal that really has none."], "caution": "The crystal's structure or ground state is in some doubt; see the notes after the results.", "values": {"mean_charges_e": {"K": 0.83, "Tl": 0.6, "Gd": 1.89, "I": -0.69}, "mean_basin_volumes_Å3": {"K": 22.8, "Tl": 33.5, "Gd": 18.4, "I": 56.2}}, "structure": {"cell": {"a": 8.471, "b": 14.512, "c": 8.024, "beta": 111.75}, "sites": [["K", "2a", 0, 0, 0], ["K", "2a", 0, 0.3334, 0], ["Tl", "2b", 0, 0.8435, 0.5], ["Gd", "2a", 0, 0.665, 0], ["I", "4c", 0.2112, 0.6651, 0.7604], ["I", "4c", 0.2363, 0.813, 0.2398], ["I", "4c", 0.2326, 0.5185, 0.2441]], "relaxed_in": "r²SCAN+rVV10", "starting_structure": "a calculated one, made by putting other elements into a structure from the Materials Project or the Crystallography Open Database and relaxing it with the learned potential PET-OMat"}, "ground_state": {"method": "r²SCAN+rVV10", "program": "our DFT code", "energy_above_hull_meV_per_atom": 43, "magnetic_order": "ferromagnetic", "kind_of_order_is_decided_in_this_method": false}, "notes_on_the_results": {"notes": ["The basins leave out 5% of the cell, where the density is under 0.001 electrons per bohr³.", "The remaining notes are on the crystal's structure and ground state.", "The magnetic order is undecided, since the lowest states are too close to rank with confidence. The spins lie 8.0 Å or more apart and hardly couple, so they would be paramagnetic at all but the lowest temperatures."]}, "run_times": {"this_property": ["Our DFT code, r²SCAN+rVV10 single point with Bader charges (10 atoms, 96 k-points, spin-polarised): 1.8 min on 16 vCPUs (Intel Xeon)."]}}